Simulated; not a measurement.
{"series": "elimination from an adsorbed fragment, as the site changes (reaction: SiH₃* + H* → SiH₂* + H₂(g); crystal: Ge; face: (001)-2×1; cover of the other sites: H)", "what_changes": "the site", "about": "These values are gathered from the members' own records, and the series may have further members that aren't given here. A pair of members is compared in the methods that have both. The methods disagree on it if two put it in opposite orders, each by more than any stated margin, and it's otherwise too close to tell if one is within that margin. Signs are counted likewise. A percentage is null where the mean size is within the margin. Agreement between methods doesn't show that they're right.", "quantities": [{"quantity": "the barrier from the lowest earlier minimum on the surface to the saddle, in eV", "methods_and_checks": [{"for": ["at neighbouring atoms of two dimers in one row (Ge–SiH₃ and Ge–H)"], "about": "Plane-wave PAW DFT on slabs in the DFT code, with no zero-point terms. A learned potential proposed the structures, r²SCAN+rVV10 converged them, and any other method is a single point on those. This sort of step hasn't been checked against measurements. Where 17 of our saddles' energies from the gas were set against experiments, mostly for small molecules on silicon and metals, r²SCAN+rVV10 was off by 0.38 eV on average (70% of their mean size), and too low in 16. On the same structures the error was 0.30 eV (55%) in rev-vdW-DF2, 0.28 eV (51%) in RPBE. RPBE has no dispersion term, so can put a state that dispersion binds, as it does a large adsorbed molecule, far too high. The methods' agreement is therefore also counted without it. A value “on a cluster” is a hybrid's on the slab, corrected to the named method on a cluster that is cut from it, and so isn't independent of that hybrid's."}, {"for": ["at the two atoms of one dimer (Ge–SiH₃ and Ge–H)"], "about": "Plane-wave PAW DFT on slabs in the DFT code, with no zero-point terms. A learned potential proposed the structures, r²SCAN+rVV10 converged them, and any other method is a single point on those. This sort of step hasn't been checked against measurements. Where 17 of our saddles' energies from the gas were set against experiments, mostly for small molecules on silicon and metals, r²SCAN+rVV10 was off by 0.38 eV on average (70% of their mean size), and too low in 16. On the same structures the error was 0.30 eV (55%) in rev-vdW-DF2, 0.28 eV (51%) in RPBE. RPBE has no dispersion term, so can put a state that dispersion binds, as it does a large adsorbed molecule, far too high. The methods' agreement is therefore also counted without it."}], "members": [{"member": "at neighbouring atoms of two dimers in one row (Ge–SiH₃ and Ge–H)", "r²SCAN+rVV10": 2.39, "HSE06-D3(BJ)": 2.42, "rev-vdW-DF2": 2.24, "RPBE": 2.23}, {"member": "at the two atoms of one dimer (Ge–SiH₃ and Ge–H)", "note": "Its own record lists a doubt.", "r²SCAN+rVV10": 2.39, "HSE06-D3(BJ)": 2.44, "rev-vdW-DF2": 2.07, "RPBE": 2.14}], "agreement": {"margin": 0.03, "all methods but RPBE": {"on_each_member's_sign": {"agree": 2, "disagree": 0}, "on_each_pair's_order": {"agree": 0, "disagree": 0, "too_close_to_tell": 1}}, "all methods": {"on_each_member's_sign": {"agree": 2, "disagree": 0}, "on_each_pair's_order": {"agree": 0, "disagree": 0, "too_close_to_tell": 1}}, "HSE06-D3(BJ) against r²SCAN+rVV10": {"on_each_member's_sign": {"agree": 2, "disagree": 0}, "on_each_pair's_order": {"agree": 0, "disagree": 0, "too_close_to_tell": 1}, "mean_difference": 0.04, "mean_absolute_difference_as_percent_of_the_mean_size": 1.7, "mean_absolute_difference_in_changes_between_members_as_percent_of_their_mean_size": null}, "rev-vdW-DF2 against r²SCAN+rVV10": {"on_each_member's_sign": {"agree": 2, "disagree": 0}, "on_each_pair's_order": {"agree": 0, "disagree": 0, "too_close_to_tell": 1}, "mean_difference": -0.235, "mean_absolute_difference_as_percent_of_the_mean_size": 9.8, "mean_absolute_difference_in_changes_between_members_as_percent_of_their_mean_size": null}, "RPBE against r²SCAN+rVV10": {"on_each_member's_sign": {"agree": 2, "disagree": 0}, "on_each_pair's_order": {"agree": 0, "disagree": 0, "too_close_to_tell": 1}, "mean_difference": -0.205, "mean_absolute_difference_as_percent_of_the_mean_size": 8.6, "mean_absolute_difference_in_changes_between_members_as_percent_of_their_mean_size": null}}}, {"quantity": "the largest rise on the whole way from the reactants to the products, any desorption included, in eV", "methods_and_checks": [{"for": ["at neighbouring atoms of two dimers in one row (Ge–SiH₃ and Ge–H)"], "about": "Plane-wave PAW DFT on slabs in the DFT code, with no zero-point terms. A learned potential proposed the structures, r²SCAN+rVV10 converged them, and any other method is a single point on those. This sort of step hasn't been checked against measurements. Where 17 of our saddles' energies from the gas were set against experiments, mostly for small molecules on silicon and metals, r²SCAN+rVV10 was off by 0.38 eV on average (70% of their mean size), and too low in 16. On the same structures the error was 0.30 eV (55%) in rev-vdW-DF2, 0.28 eV (51%) in RPBE. RPBE has no dispersion term, so can put a state that dispersion binds, as it does a large adsorbed molecule, far too high. The methods' agreement is therefore also counted without it. A value “on a cluster” is a hybrid's on the slab, corrected to the named method on a cluster that is cut from it, and so isn't independent of that hybrid's."}, {"for": ["at the two atoms of one dimer (Ge–SiH₃ and Ge–H)"], "about": "Plane-wave PAW DFT on slabs in the DFT code, with no zero-point terms. A learned potential proposed the structures, r²SCAN+rVV10 converged them, and any other method is a single point on those. This sort of step hasn't been checked against measurements. Where 17 of our saddles' energies from the gas were set against experiments, mostly for small molecules on silicon and metals, r²SCAN+rVV10 was off by 0.38 eV on average (70% of their mean size), and too low in 16. On the same structures the error was 0.30 eV (55%) in rev-vdW-DF2, 0.28 eV (51%) in RPBE. RPBE has no dispersion term, so can put a state that dispersion binds, as it does a large adsorbed molecule, far too high. The methods' agreement is therefore also counted without it."}], "members": [{"member": "at neighbouring atoms of two dimers in one row (Ge–SiH₃ and Ge–H)", "r²SCAN+rVV10": 2.39, "HSE06-D3(BJ)": 2.42, "rev-vdW-DF2": 2.24, "RPBE": 2.23}, {"member": "at the two atoms of one dimer (Ge–SiH₃ and Ge–H)", "note": "Its own record lists a doubt.", "r²SCAN+rVV10": 2.39, "HSE06-D3(BJ)": 2.44, "rev-vdW-DF2": 2.17, "RPBE": 2.14}], "agreement": {"margin": 0.03, "all methods but RPBE": {"on_each_member's_sign": {"agree": 2, "disagree": 0}, "on_each_pair's_order": {"agree": 0, "disagree": 0, "too_close_to_tell": 1}}, "all methods": {"on_each_member's_sign": {"agree": 2, "disagree": 0}, "on_each_pair's_order": {"agree": 0, "disagree": 0, "too_close_to_tell": 1}}, "HSE06-D3(BJ) against r²SCAN+rVV10": {"on_each_member's_sign": {"agree": 2, "disagree": 0}, "on_each_pair's_order": {"agree": 0, "disagree": 0, "too_close_to_tell": 1}, "mean_difference": 0.04, "mean_absolute_difference_as_percent_of_the_mean_size": 1.7, "mean_absolute_difference_in_changes_between_members_as_percent_of_their_mean_size": null}, "rev-vdW-DF2 against r²SCAN+rVV10": {"on_each_member's_sign": {"agree": 2, "disagree": 0}, "on_each_pair's_order": {"agree": 0, "disagree": 0, "too_close_to_tell": 1}, "mean_difference": -0.185, "mean_absolute_difference_as_percent_of_the_mean_size": 7.7, "mean_absolute_difference_in_changes_between_members_as_percent_of_their_mean_size": null}, "RPBE against r²SCAN+rVV10": {"on_each_member's_sign": {"agree": 2, "disagree": 0}, "on_each_pair's_order": {"agree": 0, "disagree": 0, "too_close_to_tell": 1}, "mean_difference": -0.205, "mean_absolute_difference_as_percent_of_the_mean_size": 8.6, "mean_absolute_difference_in_changes_between_members_as_percent_of_their_mean_size": null}}}, {"quantity": "the reaction energy, in eV", "methods_and_checks": [{"for": ["at neighbouring atoms of two dimers in one row (Ge–SiH₃ and Ge–H)"], "about": "Plane-wave PAW DFT on slabs in the DFT code, with no zero-point terms. A learned potential proposed the structures, r²SCAN+rVV10 converged them, and any other method is a single point on those. This sort of step hasn't been checked against measurements. Where 17 of our saddles' energies from the gas were set against experiments, mostly for small molecules on silicon and metals, r²SCAN+rVV10 was off by 0.38 eV on average (70% of their mean size), and too low in 16. On the same structures the error was 0.30 eV (55%) in rev-vdW-DF2, 0.28 eV (51%) in RPBE. RPBE has no dispersion term, so can put a state that dispersion binds, as it does a large adsorbed molecule, far too high. The methods' agreement is therefore also counted without it. A value “on a cluster” is a hybrid's on the slab, corrected to the named method on a cluster that is cut from it, and so isn't independent of that hybrid's."}, {"for": ["at the two atoms of one dimer (Ge–SiH₃ and Ge–H)"], "about": "Plane-wave PAW DFT on slabs in the DFT code, with no zero-point terms. A learned potential proposed the structures, r²SCAN+rVV10 converged them, and any other method is a single point on those. This sort of step hasn't been checked against measurements. Where 17 of our saddles' energies from the gas were set against experiments, mostly for small molecules on silicon and metals, r²SCAN+rVV10 was off by 0.38 eV on average (70% of their mean size), and too low in 16. On the same structures the error was 0.30 eV (55%) in rev-vdW-DF2, 0.28 eV (51%) in RPBE. RPBE has no dispersion term, so can put a state that dispersion binds, as it does a large adsorbed molecule, far too high. The methods' agreement is therefore also counted without it."}], "members": [{"member": "at neighbouring atoms of two dimers in one row (Ge–SiH₃ and Ge–H)", "r²SCAN+rVV10": 1.09, "CCSD(T) on a cluster": 1.17, "HSE06-D3(BJ)": 1.14, "rev-vdW-DF2": 0.86, "RPBE": 0.81, "ωB97M-V on a cluster": 1.24}, {"member": "at the two atoms of one dimer (Ge–SiH₃ and Ge–H)", "note": "Its own record lists a doubt.", "r²SCAN+rVV10": 1.19, "HSE06-D3(BJ)": 1.28, "rev-vdW-DF2": 1.08, "RPBE": 1.02}], "agreement": {"margin": 0.03, "all methods but CCSD(T) on a cluster and RPBE and ωB97M-V on a cluster": {"on_each_member's_sign": {"agree": 2, "disagree": 0}, "on_each_pair's_order": {"agree": 1, "disagree": 0}}, "all methods": {"on_each_member's_sign": {"agree": 2, "disagree": 0}, "on_each_pair's_order": {"agree": 1, "disagree": 0}}, "HSE06-D3(BJ) against r²SCAN+rVV10": {"on_each_member's_sign": {"agree": 2, "disagree": 0}, "on_each_pair's_order": {"agree": 1, "disagree": 0}, "mean_difference": 0.07, "mean_absolute_difference_as_percent_of_the_mean_size": 6.1, "mean_absolute_difference_in_changes_between_members_as_percent_of_their_mean_size": 40.0}, "rev-vdW-DF2 against r²SCAN+rVV10": {"on_each_member's_sign": {"agree": 2, "disagree": 0}, "on_each_pair's_order": {"agree": 1, "disagree": 0}, "mean_difference": -0.17, "mean_absolute_difference_as_percent_of_the_mean_size": 14.9, "mean_absolute_difference_in_changes_between_members_as_percent_of_their_mean_size": 120.0}, "RPBE against r²SCAN+rVV10": {"on_each_member's_sign": {"agree": 2, "disagree": 0}, "on_each_pair's_order": {"agree": 1, "disagree": 0}, "mean_difference": -0.225, "mean_absolute_difference_as_percent_of_the_mean_size": 19.7, "mean_absolute_difference_in_changes_between_members_as_percent_of_their_mean_size": 110.0}}}]}